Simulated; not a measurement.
{"material": "amorphous SiO₂/largely crystalline HfO₂ with an oxide layer of 50% In and 50% Zr", "family": "dipole layers between amorphous silica and largely crystalline hafnia", "design": {"dopant": "Zr", "codopant": "In", "share": 50}, "added_cations_1e14_per_cm2": {"In": 3.63, "Zr": 3.63}, "method": "Learned potentials made this structure. NEP89 quenched the two films, and PET-MAD relaxed them, and then, with every mass set to 25 u, melted the middle of the stack at 5000 K, held it at 3200 K for 4.5 ps, cooled it to 1400 K in 9 ps and then to 100 K, and relaxed it. r²SCAN at 500 eV (PAW, Γ point, dipole correction) then relaxed it for up to 12 steps, towards 0.12 eV/Å. Atoms tagged 0 stayed where the potentials put them, and those tagged 2 moved as one body. The undoped stacks' and crystalline oxides' values were calculated beforehand in the DFT code, with the same PAW files. A threshold shift is the vacuum step of a blank, which is the same stack with a layer of HfO₂, less this stack's.", "check_against_measurements": "This method missed its check: for six elements, differences between mean shifts were 0.32 V off, where 0.25 was allowed and predicting no change gives 0.44. That supports a large change's direction, and not its size. The other quantities are unchecked. No measured shift was compared for In. No measured shift was compared for Zr.", "limits": "There is no silicon channel, gate metal or fixed charge, and the layer was put at the interface by hand. The potentials have no explicit long-range electrostatics. PET-MAD's energies favour large dipoles more than r²SCAN's do, so it probably exaggerates differences between layers. The slab's free faces can set its gap. The melt's height is fixed by an assumed volume for each oxide, which the added thickness mostly repeats.", "note": "This is one small glass. Its step scatters from glass to glass by 0.6 to 1.2 V, depending on the layer, so only the mean of many is a prediction. A state's shares are as the DFT code divides it among the atoms, and another division would give other shares.", "zero_of_the_shifts": "The blank only adds HfO₂ to HfO₂, which should shift nothing, yet its vacuum step lies 0.26 ± 0.05 V from that of the stack with no layer, for an unknown cause. So the zero of these shifts is unsure by about that much, and those from the blank were mostly more negative than the measured ones. This layer's mean shift is negative from the blank and positive from the stack with no layer, so the calculation doesn't show which way it moves a threshold.", "threshold_shift_of_all_cells_V": {"mean": -0.121, "standard_error": 0.066, "cells": 128, "mean_from_the_stack_with_no_layer": 0.144}, "r2SCAN": {"vacuum_step_hafnia_less_silica_eV": -0.271, "slab_gap_eV": 2.441, "highest_filled_state_shares": {"O": 0.94, "Si": 0.0, "Hf": 0.06, "In": 0.0, "Zr": 0.0}, "lowest_empty_state_shares": {"O": 0.51, "Si": 0.05, "Hf": 0.01, "In": 0.42, "Zr": 0.01}, "threshold_shift_V": -1.348, "largest_force_left_eV_per_angstrom": 0.151, "dopants": {"In": {"effective_coordination_number": 4.37, "oxygen_bond_angstrom": 2.098, "share_of_its_oxygens_on_Si": 0.59, "share_of_its_oxygens_on_Hf": 0.41}, "Zr": {"effective_coordination_number": 5.36, "oxygen_bond_angstrom": 2.081, "share_of_its_oxygens_on_Si": 0.44, "share_of_its_oxygens_on_Hf": 0.5}}, "Si_O_Si_bridges": 39, "oxygens_on_one_Si": 18, "O_O_bonds": 0}, "structure_from_the_learned_potentials": {"cell_angstrom": [10.5, 10.5, 29.0], "elements": "O O O O O O Si Si O Si Si O Si Si O O O Si O O O O O Si O Si O O O O O O Si O O Si Si Si O Si O O O O Si O O O Si O O Si Si Si O Si O O O Si O Si O O O Si O O O Si O O O Hf O Hf O O Hf O O O O O Hf Hf O O O O O O Hf O Hf O O O O Hf O O O O O O Hf Hf Hf Hf O O Hf O O O Hf Hf O O O Hf O O O Hf Hf Hf O Hf O O O Hf Hf O O Hf O O O O O Hf O O In O Zr Zr O In O Zr In O O O O O O O In O O Zr", "tags": "0100101101011100000011111000011001011101100101010000111000100011111111112112211222121222121121121111222111121211222221222121222221211211121121111111111111111111111111", "positions_angstrom": [[6.141, 8.973, 7.372], [10.228, 3.579, 12.237], [9.391, 1.949, 9.132], [10.166, 5.298, 6.326], [1.241, 7.814, 9.864], [6.963, 2.756, 8.484], [8.335, 3.206, 9.264], [0.298, 8.603, 14.486], [1.742, 6.793, 5.554], [4.769, 8.971, 10.538], [8.683, 5.002, 6.932], [7.962, 3.394, 13.637], [8.664, 3.972, 12.275], [1.756, 1.205, 16.982], [5.403, 3.307, 6.527], [3.148, 7.397, 7.731], [1.824, 9.548, 8.055], [3.17, 6.574, 6.326], [3.683, 3.306, 8.504], [4.172, 9.455, 9.121], [5.666, 10.174, 11.13], [8.987, 4.336, 15.886], [8.378, 8.078, 11.371], [2.69, 3.727, 9.793], [5.431, 7.553, 10.088], [0.199, 6.823, 6.076], [8.494, 9.266, 6.648], [4.538, 7.1, 5.598], [6.724, 8.22, 5.077], [1.539, 2.74, 10.459], [4.004, 3.276, 15.891], [7.877, 6.436, 6.711], [0.592, 8.653, 8.642], [3.683, 3.702, 11.04], [10.077, 9.801, 9.125], [9.036, 0.404, 9.592], [1.208, 6.321, 10.5], [8.745, 9.418, 12.203], [7.638, 0.006, 8.886], [8.617, 6.52, 10.989], [5.502, 0.535, 14.6], [3.407, 5.007, 6.578], [8.854, 4.558, 8.506], [3.777, 8.542, 11.775], [5.357, 8.448, 6.015], [8.382, 5.574, 12.308], [4.016, 9.436, 6.357], [8.878, 0.2, 11.201], [8.147, 7.855, 5.866], [7.968, 3.675, 6.247], [6.979, 1.038, 6.539], [7.304, 10.127, 7.36], [1.032, 2.617, 12.018], [5.945, 6.066, 9.79], [6.76, 2.761, 15.988], [4.506, 4.257, 7.493], [0.11, 7.644, 7.478], [5.345, 5.358, 8.407], [7.555, 9.976, 13.188], [3.329, 9.028, 7.806], [9.567, 7.525, 5.098], [6.842, 2.643, 6.875], [8.029, 3.389, 10.867], [10.151, 7.384, 15.377], [1.811, 8.064, 14.206], [7.585, 3.893, 15.17], [5.68, 5.21, 11.152], [0.35, 9.949, 15.351], [7.558, 6.22, 9.806], [4.774, 4.231, 12.058], [10.096, 6.077, 10.527], [1.951, 5.172, 9.567], [10.387, 3.538, 23.921], [5.098, 1.616, 16.296], [10.319, 7.826, 20.115], [10.385, 10.228, 22.396], [5.135, 9.11, 22.109], [6.959, 5.087, 20.259], [4.962, 6.764, 19.77], [5.134, 6.388, 21.91], [5.136, 3.858, 22.1], [6.883, 3.538, 23.919], [3.446, 2.558, 20.208], [8.635, 9.113, 22.103], [5.146, 1.185, 19.781], [6.885, 4.976, 22.39], [10.388, 6.344, 23.861], [10.383, 1.094, 23.873], [7.441, 5.768, 17.924], [1.634, 9.108, 22.104], [1.159, 4.568, 15.791], [3.257, 7.645, 19.895], [1.634, 7.636, 23.493], [3.446, 0.033, 20.203], [3.453, 3.931, 18.743], [8.636, 3.863, 22.107], [5.272, 7.883, 17.903], [10.301, 5.286, 20.302], [2.386, 2.314, 17.986], [6.919, 9.166, 18.514], [5.143, 1.137, 21.912], [8.635, 6.39, 21.907], [3.382, 8.784, 23.923], [5.61, 0.249, 17.762], [1.273, 7.85, 18.041], [8.711, 8.037, 18.1], [6.784, 3.921, 18.638], [1.635, 2.389, 23.498], [8.676, 6.483, 19.705], [5.134, 7.637, 23.496], [0.72, 1.081, 12.421], [8.622, 3.185, 18.265], [10.387, 4.974, 22.39], [3.386, 6.341, 23.865], [1.64, 6.385, 21.907], [10.383, 8.785, 23.92], [3.385, 10.222, 22.395], [10.339, 9.208, 18.67], [6.884, 6.344, 23.864], [6.885, 8.786, 23.922], [8.636, 1.143, 21.912], [1.825, 1.264, 19.864], [1.637, 3.856, 22.103], [9.957, 5.777, 17.742], [3.386, 3.535, 23.92], [3.386, 4.974, 22.39], [8.634, 7.64, 23.492], [5.137, 2.39, 23.494], [3.388, 1.093, 23.864], [8.866, 1.589, 19.715], [1.631, 1.136, 21.915], [6.606, 10.271, 20.198], [2.858, 0.839, 15.848], [6.885, 10.228, 22.397], [10.49, 3.796, 17.541], [10.484, 0.072, 20.272], [4.886, 7.708, 14.497], [8.636, 2.39, 23.498], [0.192, 2.51, 19.316], [8.639, 0.052, 18.444], [6.89, 1.096, 23.872], [1.344, 0.097, 18.087], [5.119, 2.698, 18.23], [1.528, 6.578, 19.785], [10.0, 8.938, 13.106], [0.518, 2.014, 16.274], [6.321, 9.132, 14.594], [3.36, 6.113, 15.731], [5.312, 6.606, 16.36], [8.547, 6.413, 16.392], [4.933, 5.292, 18.157], [1.4, 6.523, 16.53], [2.032, 3.014, 13.308], [3.286, 7.258, 13.148], [1.166, 1.064, 14.376], [6.946, 2.344, 19.967], [5.462, 2.95, 12.75], [1.759, 5.0, 18.316], [1.922, 6.321, 11.941], [7.1, 7.965, 16.062], [3.442, 5.205, 20.295], [4.064, 5.168, 13.234], [6.004, 1.022, 12.567], [6.793, 5.358, 15.331], [6.873, 7.693, 19.923], [2.838, 4.249, 14.761]]}, "structure_after_r2SCAN": {"cell_angstrom": [10.5, 10.5, 29.0], "elements": "O O O O O O Si Si O Si Si O Si Si O O O Si O O O O O Si O Si O O O O O O Si O O Si Si Si O Si O O O O Si O O O Si O O Si Si Si O Si O O O Si O Si O O O Si O O O Si O O O Hf O Hf O O Hf O O O O O Hf Hf O O O O O O Hf O Hf O O O O Hf O O O O O O Hf Hf Hf Hf O O Hf O O O Hf Hf O O O Hf O O O Hf Hf Hf O Hf O O O Hf Hf O O Hf O O O O O Hf O O In O Zr Zr O In O Zr In O O O O O O O In O O Zr", "tags": "0100101101011100000011111000011001011101100101010000111000100011111111112112211222121222121121121111222111121211222221222121222221211211121121111111111111111111111111", "positions_angstrom": [[6.141, 8.973, 7.372], [10.227, 3.548, 12.092], [9.391, 1.949, 9.132], [10.166, 5.298, 6.326], [1.238, 7.827, 9.862], [6.963, 2.756, 8.484], [8.338, 3.197, 9.23], [0.288, 8.565, 14.241], [1.742, 6.793, 5.554], [4.738, 8.935, 10.553], [8.683, 5.002, 6.932], [7.883, 3.174, 13.414], [8.658, 3.905, 12.171], [1.913, 0.865, 16.566], [5.403, 3.307, 6.527], [3.148, 7.397, 7.731], [1.824, 9.548, 8.055], [3.17, 6.574, 6.326], [3.683, 3.306, 8.504], [4.172, 9.455, 9.121], [5.722, 10.038, 11.181], [8.988, 4.14, 15.553], [8.295, 8.041, 11.374], [2.632, 3.785, 9.689], [5.342, 7.478, 10.123], [0.199, 6.823, 6.076], [8.494, 9.266, 6.648], [4.538, 7.1, 5.598], [6.724, 8.22, 5.077], [1.5, 2.744, 10.238], [3.881, 3.186, 15.793], [7.877, 6.436, 6.711], [0.592, 8.653, 8.642], [3.559, 3.879, 10.963], [10.077, 9.801, 9.125], [9.036, 0.408, 9.574], [1.186, 6.32, 10.456], [8.785, 9.385, 12.125], [7.638, 0.006, 8.886], [8.594, 6.502, 10.966], [5.566, 0.498, 14.402], [3.407, 5.007, 6.578], [8.854, 4.558, 8.506], [3.677, 8.536, 11.736], [5.357, 8.448, 6.015], [8.379, 5.505, 12.256], [4.016, 9.436, 6.357], [8.779, 0.205, 11.16], [8.147, 7.855, 5.866], [7.968, 3.675, 6.247], [6.979, 1.038, 6.539], [7.304, 10.127, 7.36], [0.989, 2.558, 11.773], [5.95, 6.045, 9.778], [6.681, 2.696, 15.825], [4.506, 4.257, 7.493], [0.11, 7.644, 7.478], [5.345, 5.358, 8.407], [7.731, 9.94, 13.233], [3.329, 9.028, 7.806], [9.567, 7.525, 5.098], [6.842, 2.643, 6.875], [7.985, 3.345, 10.799], [10.023, 7.369, 15.031], [1.809, 7.963, 14.18], [7.537, 3.736, 14.942], [5.773, 5.083, 11.068], [0.279, 9.95, 15.042], [7.553, 6.251, 9.754], [4.776, 4.169, 11.928], [10.073, 6.101, 10.492], [1.872, 5.213, 9.436], [10.476, 3.213, 23.499], [4.952, 1.434, 16.101], [10.417, 7.521, 19.74], [10.474, 9.903, 21.974], [5.225, 8.785, 21.687], [7.043, 4.78, 19.86], [5.014, 6.461, 19.395], [5.224, 6.063, 21.487], [5.225, 3.533, 21.677], [6.972, 3.214, 23.497], [3.47, 2.291, 19.822], [8.724, 8.788, 21.681], [5.235, 0.893, 19.402], [6.974, 4.652, 21.968], [10.477, 6.019, 23.439], [10.472, 0.77, 23.451], [7.534, 5.512, 17.579], [1.723, 8.783, 21.682], [1.084, 4.575, 15.269], [3.309, 7.336, 19.557], [1.724, 7.311, 23.071], [3.558, -0.288, 19.796], [3.53, 3.62, 18.29], [8.725, 3.538, 21.685], [5.256, 7.646, 17.603], [10.383, 4.954, 19.849], [2.961, 1.606, 17.563], [6.974, 8.864, 18.13], [5.232, 0.812, 21.49], [8.724, 6.066, 21.485], [3.471, 8.459, 23.501], [5.641, -0.017, 17.371], [1.386, 7.615, 17.691], [8.785, 7.779, 17.75], [6.915, 3.622, 18.235], [1.724, 2.064, 23.076], [8.752, 6.203, 19.33], [5.224, 7.312, 23.074], [0.643, 1.015, 12.069], [8.776, 2.941, 17.911], [10.476, 4.65, 21.968], [3.475, 6.017, 23.443], [1.729, 6.06, 21.485], [10.473, 8.461, 23.498], [3.474, 9.898, 21.973], [10.403, 8.926, 18.309], [6.974, 6.02, 23.442], [6.975, 8.462, 23.5], [8.725, 0.818, 21.49], [1.963, 0.927, 19.449], [1.726, 3.531, 21.681], [10.066, 5.626, 17.323], [3.476, 3.211, 23.498], [3.475, 4.649, 21.968], [8.724, 7.316, 23.07], [5.226, 2.066, 23.072], [3.477, 0.769, 23.442], [9.022, 1.324, 19.289], [1.72, 0.811, 21.493], [6.66, 9.964, 19.793], [2.92, 0.499, 15.32], [6.975, 9.904, 21.975], [10.554, 3.624, 17.133], [10.577, -0.196, 19.858], [4.966, 7.637, 14.262], [8.725, 2.065, 23.076], [0.441, 2.209, 18.755], [8.712, -0.203, 18.055], [6.979, 0.771, 23.45], [1.34, -0.201, 17.622], [5.254, 2.461, 17.956], [1.608, 6.261, 19.37], [10.19, 8.894, 12.764], [0.867, 1.972, 15.936], [6.338, 9.103, 14.5], [3.362, 6.014, 15.372], [5.307, 6.412, 16.053], [8.569, 6.254, 16.065], [4.995, 5.04, 17.739], [1.38, 6.462, 16.067], [2.054, 2.839, 13.032], [3.311, 7.17, 13.09], [1.274, 0.918, 13.984], [7.105, 2.021, 19.541], [5.342, 2.81, 12.545], [1.83, 4.624, 17.842], [1.916, 6.242, 11.882], [7.094, 7.824, 15.88], [3.518, 4.894, 19.847], [4.129, 5.099, 13.122], [6.238, 1.004, 12.474], [6.81, 5.23, 15.0], [6.952, 7.392, 19.527], [2.816, 4.102, 14.493]]}, "run_times": ["melt and quench of 2 cells with the learned potential PET-MAD, 64 runs (166 atoms): 2,356 to 4,833 s each on 4 vCPUs (AMD EPYC, Intel Xeon).", "r²SCAN relaxation, 128 runs (166 atoms): 92 to 1,070 s each on 16 vCPUs (AMD EPYC, Intel Xeon).", "HSE06 single point, 4 runs (166 atoms): 469 to 972 s each on 16 vCPUs (AMD EPYC, Intel Xeon)."]}